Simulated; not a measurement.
{"formula": "ScNiSn", "space_group": "P-62m", "property": "plasma frequency and Fermi velocity", "method": {"name": "r²SCAN", "program": "The DFT code and BoltzTraP2 26.3.1", "known_error": "In our tests on 28 metals, its plasma frequencies missed the measured ones by 13% in the median and were mostly too high, most of all in the magnets Fe and FeSn, at 1.7 and 2.6 times the measured."}, "notes": ["BoltzTraP2 interpolated the bands from 294 irreducible k-points. The sums over the Fermi surface are at 300 K, without spin–orbit coupling. The plasma frequency is Drude's, unscreened. All electrons are taken to have one mean free path λ, which isn't calculated. Correlations that make electrons heavier are left out."], "caution": "Some of these results are doubtful; see the notes after them.", "structure": {"cell": {"a": 7.188, "c": 3.529}, "sites": [["Sc", "3f", 0.3959, 0, 0], ["Ni", "1a", 0, 0, 0], ["Ni", "2d", "1/3", "2/3", 0.5], ["Sn", "3g", 0.7296, 0, 0.5]], "relaxed_in": "r²SCAN", "starting_structure": "a calculated one from the Materials Project"}, "values": {"plasma_frequency_eV": 3.02, "rms_fermi_velocity_1e5_m_per_s": 4.72, "resistivity_times_mean_free_path_1e-16_ohm_m2": 27.1, "lowest_plasma_frequency_eV": 0.98, "highest_plasma_frequency_eV": 5.04, "resistivity_times_mean_free_path_along_best_axis_1e-16_ohm_m2": 10.1, "resistivity_times_mean_free_path_along_worst_axis_1e-16_ohm_m2": 178}, "ground_state": {"method": "r²SCAN", "program": "dft", "energy_above_hull_meV_per_atom": 0, "magnetic_order": "none"}, "notes_on_the_results": {"notes": ["The plasma frequency is 0.98 eV in the ab plane and 5.04 along c, with a root mean square of 3.02.", "The resistivity times λ is 178 × 10⁻¹⁶ Ω m² in the ab plane and 10.1 along c, with a harmonic mean of 27.1.", "Its free electrons move almost only along one direction. Such a metal often opens a gap by a Peierls distortion, which needs a larger cell or less symmetry than the relaxation allows."]}, "run_times": {"this_property": ["r²SCAN single point with band energies, 2 runs (9 atoms, 396 k-points): 26 s (bands at 56 k-points) and 37 s (bands at 120 k-points) on 4 vCPUs (AMD EPYC).", "r²SCAN single point with band energies, 3 runs (9 atoms, 396 k-points): from 16 s (bands at 294 k-points) to 21 s (bands at 320 k-points) on 16 vCPUs (AMD EPYC), summing to 57 s.", "BoltzTraP2, band interpolation and Boltzmann transport, 3 runs (9 atoms, 6 bands): from 4 s (56 irreducible k-points) to 4 s (294 irreducible k-points) on 4 vCPUs (AMD EPYC), summing to 12 s.", "Together these used 20 vCPU-minutes."]}}